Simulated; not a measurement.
{"formula": "PbHgBr4", "space_group": "C2/m", "property": "relaxed structure and formation energy", "method": {"name": "r²SCAN+rVV10", "program": "dft", "known_error": "On layered crystals in our tests, it missed measured formation enthalpies by 0.08 eV per atom and volumes by 1.9% on average. Its competing phases and elements may have used any of our builds. Put on one zero, their energies agreed within 0.13 meV per atom in nine of ten, but about one magnetic run in fifty ended in another state."}, "notes": ["A learned potential took the relaxation's first steps, and DFT finished it. No distortion of lower symmetry was looked for, except any that an order of spins or orbitals brings, so the crystal may be unstable against one.", "The values with spin–orbit coupling rest on a further run, with no atom moved. All the others leave it out. In our tests on four compounds of Pb, formation energies lay 0.12 eV per atom below measured enthalpies on average without the coupling, and 0.03 below with it.", "The hull is built from a list of measured and predicted phases of these elements, in the same method. Most of those were relaxed by a learned potential and then loosely by DFT, which in a few left the potential's cell as it was.", "Without spin–orbit coupling, which lowers free atoms of Tl, Pb, Bi and Po, the cohesive energy is too high.", "A label such as Br1 counts that element's sites, in the structure's order.", "The formation energy is relative to fcc Pb, solid Hg and solid Br₂.", "Our list of phases has no other structure of this formula, so none was compared."], "caution": "Some of these results are doubtful; see the notes after them.", "values": {"formation_energy_eV_per_atom": -0.753, "energy_above_hull_meV_per_atom": 46, "cohesive_energy_eV_per_atom": 2.38, "band_gap_eV": 1.93, "gap_is_direct": false, "least_direct_gap_eV": 2.43, "density_g_per_cm3": 6.23, "volume_Å3_per_atom": 32.31, "magnetic_order": "none", "formation_energy_with_spin_orbit_eV_per_atom": -0.701, "band_gap_with_spin_orbit_eV": 1.9, "least_direct_gap_with_spin_orbit_eV": 2.38, "dimensions_of_bonding": 2, "is_polar": false, "nearest_neighbours_Å": {"Hg–Br": 2.79, "Pb–Br": 3.02}, "neighbours": {"Pb": "6 Br (4 at 3.02 and 2 at 3.03 Å) [PbBr₆ octahedron, angles 84 to 96°]", "Hg": "6 Br (2 at 2.79 and 4 at 2.88 Å) [HgBr₆ octahedron, angles 86 to 94°]", "Br1": "2 Hg at 2.88 Å and 1 Pb at 3.03 Å", "Br2": "1 Hg at 2.79 Å and 2 Pb at 3.02 Å"}, "lowest_mixture_of_other_formulas": [{"formula": "HgBr2", "space_group": "Cmc2_1", "share_of_atoms": 0.5, "formation_energy_eV_per_atom": -0.542, "structure_is_from": "the Materials Project"}, {"formula": "PbBr2", "space_group": "Pnma", "share_of_atoms": 0.5, "formation_energy_eV_per_atom": -1.055, "structure_is_from": "the Materials Project"}], "energy_above_that_mixture_meV_per_atom": 46}, "structure": {"cell": {"a": 14.442, "b": 4.208, "c": 7.342, "beta": 119.67}, "sites": [["Pb", "2a", 0, 0, 0], ["Hg", "2d", 0, 0.5, 0.5], ["Br", "4i", 0.1288, 0, 0.7763], ["Br", "4i", 0.3691, 0, 0.6801]], "relaxed_in": "r²SCAN+rVV10", "before_relaxation": {"source": "a calculated one, made by putting other elements into a structure from the Materials Project or the Crystallography Open Database and relaxing it with the learned potential PET-OMat", "space_group": "C2/m", "cell": {"a": 15.792, "b": 4.312, "c": 7.52, "beta": 118.2}, "sites": [["Pb", "2a", 0, 0, 0], ["Hg", "2d", 0, 0.5, 0.5], ["Br", "4i", 0.1143, 0, 0.764], ["Br", "4i", 0.3814, 0, 0.6932]]}}, "notes_on_the_results": {"notes": ["Through its 6 Br, Pb shares edges with 2 Pb and 4 Hg. Through its 6 Br, Hg shares edges with 4 Pb and 2 Hg.", "The strongest bonds, judged by their lengths, form layers, and the shortest contact between those is Br–Br at 3.77 Å.", "No moments survive from a start with parallel spins.", "The band gap is indirect, from the zone-boundary point k = (0, 0, 0.5) to Γ. The least direct gap lies at a point near k = (0.06, 0, 0.06). Here k is in the reciprocal axes of the conventional cell.", "Spin–orbit coupling narrows the gap in r²SCAN+rVV10 little, if at all. In our tests on such compounds of Pb, Bi or Po, that gap was typically 20 to 30% narrower than HSE06's, which may itself be too wide."]}, "run_times": {"relaxation_and_ground_state": ["r²SCAN+rVV10 single point, 2 runs (6 atoms): 8 s (36 k-points) and 10 s (48 k-points, spin-polarised) on 4 vCPUs (Intel Xeon).", "r²SCAN+rVV10 relaxation (6 atoms, 48 k-points, 8 steps): 9 s on 4 vCPUs (AMD EPYC).", "r²SCAN+rVV10 relaxation (6 atoms, 200 k-points, 2 steps): 9 s on 16 vCPUs (Intel Xeon).", "r²SCAN+rVV10 single point with band energies, 3 runs (6 atoms, 48 k-points): from 9 s (bands at 10 k-points) to 24 s (bands at 106 k-points) on 4 vCPUs (Intel Xeon), summing to 45 s.", "r²SCAN+rVV10+SOC single point with band energies (6 atoms, 36 k-points, bands at 12 k-points): 8 s on 16 vCPUs (Intel Xeon).", "Together these used 9.3 vCPU-minutes."]}}